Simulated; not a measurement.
{"formula": "Au3NbTe4", "space_group": "P-43m", "property": "point defect", "of": {"defect": "I on Te's site"}, "method": {"name": "HSE06 supercell at one k-point, with the atoms held where r²SCAN+rVV10 left them after a search in PBEsol, and corrected for its size", "program": "VASP 6.6.1, with our DFT code for the band gap and the permittivities, and pydefect 0.10.1 for the correction"}, "notes": ["Charges from +1 to −3 were calculated, in a supercell of 48 atoms whose images lie 10.8 Å apart. There, at one mean-value k-point, away from Γ, VASP relaxed 20 defect structures with PBEsol, and then, with r²SCAN+rVV10, the best at each charge that the defect held. A relaxation stops, often at its first step in the second functional, once it is predicted to gain under 4 meV more in the first or 8 meV in the second, and that gain is counted. One that runs out of steps may have up to 50 meV left. The size correction (after Kumagai and Oba) uses a static permittivity of 11.1.", "Only the nearest neighbours are listed, so longer bonds may be left out.", "The remaining notes are on the crystal's structure and ground state.", "Without spin–orbit coupling, a narrow gap in r²SCAN+rVV10 of a compound of Sb, Te, Hg or Tl can be too wide as well as too narrow."], "caution": "Some of these results are doubtful; see the notes after them.", "values": {"host_band_gap_eV": 1.57, "stable_charges": [1, 0, -1], "transition_levels": [{"charges": "+1/0", "above_valence_band_eV": 0.85, "below_conduction_band_eV": 0.72}, {"charges": "0/-1", "above_valence_band_eV": 1.25, "below_conduction_band_eV": 0.33}]}, "structure": {"cell": {"a": 6.209}, "sites": [["Au", "3c", 0, 0.5, 0.5], ["Nb", "1b", 0.5, 0.5, 0.5], ["Te", "4e", 0.2462, 0.2462, 0.2462]], "relaxed_in": "r²SCAN+rVV10", "starting_structure": "a calculated one from the Alexandria database"}, "ground_state": {"method": "r²SCAN+rVV10", "program": "our DFT code", "energy_above_hull_meV_per_atom": 1, "magnetic_order": "none"}, "notes_on_the_results": {"notes": ["VASP then ran HSE06 on six of the defect's structures and on the perfect cell, with the atoms held. Those are the states that were stable in r²SCAN or might become so, and the hybrid hasn't tested any other charge. The valence-band top is the perfect cell's highest level, moved by r²SCAN's step from its k-point to the true top, and the gap of 1.6 eV is HSE06's by our DFT code. These values leave out spin–orbit coupling, which narrows the ground state's gap by 0.09 eV.", "As the Fermi level rises through the gap, the defect's charge goes from +1 to 0, then −1. (+1/0) lies 0.85 eV above the valence-band top and 0.72 eV below the conduction-band bottom. (0/−1) lies 1.25 eV above the valence-band top and 0.33 eV below the conduction-band bottom.", "Counting from the valence-band top, the study from r²SCAN+rVV10's energies, in the same gap, has (+1/0) at 0.89 eV; (0/−1) at 1.13 eV.", "At a charge of +1, it has 1 Nb at 2.75 Å and 3 Au at 2.89 Å, where Te had 3 Au at 2.70 Å and 1 Nb at 2.73 Å. At a charge of 0, with one unpaired electron and 80% of the atoms' spin on one Nb, it has 1 Nb at 2.88 Å and 3 Au at 2.92 to 2.97 Å, where Te had 3 Au at 2.70 Å and 1 Nb at 2.73 Å. At a charge of −1, it has 3 Au at 2.84 to 2.89 Å, where Te had 3 Au at 2.70 Å and 1 Nb at 2.73 Å (of which 1 Nb is now 3.91 Å away), and lies 0.9 Å off the site.", "In r²SCAN another spin lay about as low at a charge of −1. The hybrid wasn't run with that spin, so such a charge may be more stable than it seems here."], "on_the_method": {"known_error": "Twenty donors' levels were 0.13 eV from measured ones on average, but the eight deeper than 0.1 eV were 0.3 off and the worst 1.2."}}, "run_times": {"this_property": ["Our DFT code, r²SCAN single point, 2 runs (8 atoms): 8 s (54 k-points) and 11 s (256 k-points) on 4 vCPUs (AMD EPYC).", "Our DFT code, r²SCAN single point with band energies, 2 runs (8 atoms, 54 k-points): 11 s (bands at 14 k-points) and 13 s (bands at 19 k-points) on 4 vCPUs (AMD EPYC).", "Our DFT code, HSE06 single point with band energies (8 atoms, 54 k-points, bands at 4 k-points): 65 s on 16 vCPUs (AMD EPYC).", "Our DFT code, r²SCAN single point with band energies (8 atoms, 5×5×5 k-mesh, bands at 4 k-points): 12 s on 4 vCPUs (AMD EPYC).", "Our DFT code, r²SCAN DFPT Γ-point phonons, permittivity and Born charges with their ground state (8 atoms, 5×5×5 k-mesh, further k-points of its own for the field's response): 48 s on 16 vCPUs (AMD EPYC).", "pydefect, finite-size charge corrections, 32 runs: 2 to 3 s each on 4 vCPUs (AMD EPYC), summing to 70 s.", "Its runs, timed or not, include those on the perfect crystal, and the semilocal search for the defect's structures."]}}